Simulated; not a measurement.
{"formula": "Sr3Cr2O6", "space_group": "I4/mmm", "property": "relaxed structure and formation energy", "method": {"name": "r²SCAN+U (U = 1 eV on Cr)", "program": "dft", "known_error": "On oxides and halides with a U in our tests, it missed measured formation enthalpies by 0.03 eV per atom and volumes by 1% on average. Its competing phases and elements may have used one too. Put on one zero, their energies agreed within 0.13 meV per atom in nine of ten, but about one magnetic run in fifty ended in another state."}, "notes": ["A learned potential took the relaxation's first steps, and DFT finished it. No distortion of lower symmetry was looked for, except any that an order of spins or orbitals brings, so the crystal may be unstable against one.", "The hull is built from a list of measured and predicted phases of these elements, in the same method. Most of those were relaxed by a learned potential and then loosely by DFT, which in a few left the potential's cell as it was.", "The energies of the metals with a U, and of O₂, F₂ and Cl₂, each have a shift that is fitted to measured formation enthalpies.", "A label such as Sr1 counts that element's sites, in the structure's order.", "The formation energy is relative to fcc Sr (ferromagnetic in r²SCAN, unlike the real metal; the moments lower that metal by about 8 meV per Sr atom), Cr's fitted energy and O₂'s fitted energy.", "r²SCAN+U can choose the wrong magnetic order, or give one to a crystal that really has none."], "caution": "Some of these results are doubtful; see the notes after them.", "values": {"formation_energy_eV_per_atom": -2.761, "energy_above_hull_meV_per_atom": 40, "band_gap_eV": 0.0, "states_at_fermi_level_per_eV_per_atom": 0.018, "unenhanced_sommerfeld_coefficient_mJ_per_K2_per_mol_of_atoms": 0.04, "density_g_per_cm3": 5.11, "volume_Å3_per_atom": 13.68, "magnetic_order": "antiferromagnetic", "kind_of_order_is_decided_in_this_method": false, "net_moment_μB_per_formula_unit": 0.0, "dimensions_of_bonding": 3, "is_polar": false, "nearest_neighbours_Å": {"Cr–O": 1.87, "Sr–O": 2.46}, "neighbours": {"Sr1": "8 O at 2.58 Å [distorted SrO₈ cube]", "Sr2": "9 O (1 at 2.46, 4 at 2.71 and 4 at 2.77 Å)", "Cr": "5 O (1 at 1.87 and 4 at 1.97 Å) [CrO₅ square pyramid]", "O1": "1 Cr at 1.87 Å and 5 Sr (1 at 2.46 and 4 at 2.77 Å)", "O2": "2 Cr at 1.97 Å (162° apart) and 4 Sr (2 at 2.58 and 2 at 2.71 Å)"}, "shortest_distances_of_other_pairs_Å": {"Sr–Cr": 3.17, "Sr–Sr": 3.59, "Cr–Cr": 3.89}, "lowest_mixture_of_other_formulas": [{"formula": "SrCr2O4", "space_group": "Pmmn", "share_of_atoms": 0.636, "formation_energy_eV_per_atom": -2.66, "structure_is_from": "the Materials Project"}, {"formula": "SrO", "space_group": "Fm-3m", "share_of_atoms": 0.364, "formation_energy_eV_per_atom": -3.05, "structure_is_from": "the Materials Project"}], "energy_above_that_mixture_meV_per_atom": 40}, "structure": {"cell": {"a": 3.894, "c": 19.852}, "sites": [["Sr", "2a", 0, 0, 0], ["Sr", "4e", 0, 0, 0.1806], ["Cr", "4e", 0, 0, 0.3985], ["O", "4e", 0, 0, 0.3044], ["O", "8g", 0, 0.5, 0.0855]], "relaxed_in": "r²SCAN+U (U = 1 eV on Cr)", "before_relaxation": {"source": "a calculated one from the Open Quantum Materials Database", "space_group": "I4/mmm", "cell": {"a": 3.908, "c": 19.828}, "sites": [["Sr", "2a", 0, 0, 0], ["Sr", "4e", 0, 0, 0.1809], ["Cr", "4e", 0, 0, 0.3989], ["O", "4e", 0, 0, 0.303], ["O", "8g", 0, 0.5, 0.0847]]}}, "notes_on_the_results": {"notes": ["The states at the Fermi level are averaged over about 0.1 eV. The mesh of k-points doesn't resolve so few, so they and the Sommerfeld coefficient are only rough.", "Through its 8 O, Sr1 shares faces with 2 Sr, edges with 4 Sr and 8 Cr, and corners with 8 Sr. Through its 9 O, Sr2 shares faces with 5 Sr and 4 Cr, edges with 4 Sr, and corners with 8 Sr and 1 Cr. Through its 5 O, Cr shares faces with 4 Sr, edges with 4 Sr, and corners with 1 Sr and 4 Cr (Cr–O–Cr 162°).", "Another structure of this formula, one from our own calculations in space group R-3c, lies 37 meV per atom below the crystal. That structure has a formation energy of −2.798 eV per atom and 13.0 Å³ per atom, and is listed with 22 atoms in its primitive cell. On its own mesh of k-points, that structure's gap is 2.5 eV in r²SCAN+U (a full calculation may find another magnetic order, and a gap that differs by about 1 eV).", "The relaxed crystal is itself among the listed phases, one from OQMD.", "The magnetic order is undecided, since the lowest states are too close to rank with confidence.", "Occupations of the d shells' natural orbitals, out of 1 for each spin, with U = 1 eV on Cr: Cr, majority 0.99, 0.97 × 2, 0.33, 0.32 and minority 0.24, 0.22, 0.13 × 2, 0.12.", "The electrons with a U may settle in several states, and this is the lowest that a search found in this cell.", "Any gap is under 0.05 eV, as the valence and conduction bands touch or nearly do. They are at most 0.04 eV apart.", "The crystal comes out as a metal with its U, which suits insulators: a U favours moments, and an order of charges or orbitals that would open a gap can be missed."]}, "run_times": {"relaxation_and_ground_state": ["The learned potential PET-OMat, first guess at the structure, which DFT may not use (11 atoms): 12 s on 4 vCPUs (AMD EPYC).", "r²SCAN+U single point, 17 runs: from 5 s (11 atoms, 64 k-points, spin-polarised) to 2.3 min (22 atoms, 400 k-points, spin-polarised) on 4 vCPUs, summing to 8.7 min.", "r²SCAN+U single point, 3 runs (22 atoms, spin-polarised): from 9 s (100 k-points, light settings) to 22 s (400 k-points) on 16 vCPUs (AMD EPYC), summing to 42 s.", "r²SCAN+U search for the lowest filling of the orbitals, 2 runs (spin-polarised, light settings): 15 s (11 atoms, 25 k-points) and 15 s (22 atoms, 16 k-points) on 4 vCPUs.", "r²SCAN+U relaxation, 3 runs (spin-polarised): from 22 s (11 atoms, 256 k-points, 2 steps) to 65 s (22 atoms, 64 k-points, 6 steps) on 4 vCPUs, summing to 2.4 min.", "r²SCAN+U single point with band energies, 3 runs (22 atoms, 400 k-points, spin-polarised): from 25 s (bands at 10 k-points) to 67 s (bands at 282 k-points) on 16 vCPUs (AMD EPYC), summing to 2.4 min.", "Together these used 96 vCPU-minutes."]}}